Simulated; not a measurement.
{"formula": "Ba2InGaO5", "space_group": "Imma", "property": "point defect", "of": {"defect": "N on O's site", "site": ["O", "4c", 0.25, 0.25, 0.25]}, "method": {"name": "HSE06 supercell at one k-point, with the atoms held where r²SCAN left them after a search in PBEsol, and corrected for its size", "program": "VASP 6.6.1, with our DFT code for the band gap and the permittivities, and pydefect 0.10.1 for the correction", "known_error": "Only two deep acceptors' levels were checked, which were 0.06 and 0.13 eV deeper than measured."}, "notes": ["Charges from +1 to −1 were calculated, in a supercell of 90 atoms whose images lie 12.2 Å apart. There, at one mean-value k-point, away from Γ, VASP relaxed nine defect structures with PBEsol, and then, with r²SCAN, the best at each charge that the defect held. A relaxation stops, often at its first step in the second functional, once it is predicted to gain under 4 meV more in the first or 8 meV in the second, and that gain is counted. One that runs out of steps may have up to 50 meV left. The size correction (after Kumagai and Oba) uses a static permittivity of 14.2 to 20.0 by axis. Of three sites it is on the one that is lowest at a charge of −1, by 0.30 and 0.71 eV in PBEsol. Its other charges were started only there, and on another site its levels may differ.", "Only the nearest neighbours are listed, so longer bonds may be left out.", "The remaining notes are on the crystal's structure and ground state.", "The gap of an oxide of Zn, Cd, In or tetravalent Sn in r²SCAN is often half the real one."], "caution": "Some of these results are doubtful; see the notes after them.", "structure": {"cell": {"a": 5.939, "b": 15.535, "c": 6.136}, "sites": [["Ba", "8h", 0, 0.1191, 0.5057], ["In", "4a", 0, 0, 0], ["Ga", "4e", 0, 0.25, 0.0651], ["O", "4c", 0.25, 0.25, 0.25], ["O", "8g", 0.25, 0.0113, 0.25], ["O", "8h", 0, 0.1459, 0.9296]], "relaxed_in": "r²SCAN", "starting_structure": "a calculated one from the Materials Project"}, "values": {"host_band_gap_eV": 2.91, "stable_charges": [0, -1], "transition_levels": [{"charges": "0/-1", "above_valence_band_eV": 1.31, "below_conduction_band_eV": 1.6}]}, "ground_state": {"method": "r²SCAN", "program": "our DFT code", "energy_above_hull_meV_per_atom": 0, "magnetic_order": "none"}, "notes_on_the_results": {"notes": ["VASP then ran HSE06 on two of the defect's structures and on the perfect cell, with the atoms held. Those are the states that were stable in r²SCAN or might become so, and the hybrid hasn't tested any other charge. The valence-band top is the perfect cell's highest level, moved by r²SCAN's step from its k-point to the true top, and the gap of 2.9 eV is HSE06's by our DFT code.", "As the Fermi level rises through the gap, the defect's charge goes from 0 to −1. (0/−1) lies 1.31 eV above the valence-band top and 1.60 eV below the conduction-band bottom. No positive state was found to be stable in the gap.", "Counting from the valence-band top, the study from r²SCAN's energies, in the same gap, has (0/−1) at 1.35 eV.", "At a charge of −1, it has 2 Ga at 1.83 Å, where O had 2 Ga at 1.87 Å. At a charge of 0, with one unpaired electron and 80% of the atoms' spin on one N, it has 2 Ga at 1.90 Å, where O had 2 Ga at 1.87 Å.", "HSE06 often makes so wide a gap too narrow, by a few tenths of an eV or, in the widest, by over 2 eV, so levels may lie further from one edge or both than is given, and one just inside the true gap may be missed.", "The remaining notes are on the crystal's structure and ground state.", "The crystal's relaxation began in space group Ima2 with 18 atoms in the primitive cell, and ended within 0.03 Å of the higher symmetry of space group Imma."]}, "run_times": {"this_property": ["Our DFT code, r²SCAN single point, 2 runs (18 atoms): 20 s (32 k-points) and 43 s (144 k-points) on 4 vCPUs (AMD EPYC).", "Our DFT code, HSE06 single point (18 atoms, 32 k-points): 62 s on 16 vCPUs (AMD EPYC).", "Our DFT code, r²SCAN single point with band energies (18 atoms, 64 k-points, bands at 4 k-points): 27 s on 4 vCPUs (AMD EPYC).", "Our DFT code, r²SCAN DFPT Γ-point phonons, permittivity and Born charges with their ground state (18 atoms, 64 k-points, further k-points of its own for the field's response): 2.1 min on 16 vCPUs (Intel Xeon).", "pydefect, finite-size charge corrections, 10 runs: 2 to 3 s each on 4 vCPUs, summing to 24 s.", "Its runs, timed or not, include those on the perfect crystal, and the semilocal search for the defect's structures."]}}